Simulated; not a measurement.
{"formula": "C12H12AgCuN3O7", "space_group": "P-1", "property": "electric field gradients and quadrupole couplings", "method": {"name": "r²SCAN+rVV10", "program": "dft", "known_error": "In our tests on 74 crystals, none a known magnet or with a U, 83 quadrupole couplings lay typically 10% from the measured ones, but small ones can be far off, and in four salts with nearly degenerate d orbitals Fe's Mössbauer splittings were mostly 1.6 to 3 times too large."}, "notes": ["The gradients are for atoms at rest. Vzz is the tensor's principal value of largest size. A coupling is the size of eQVzz/h, for the isotope's tabulated quadrupole moment Q (Stone, IAEA, INDC(NDS)-0833, 2021). A site's number counts its element's sites in the structure's order.", "The gradients are those of the magnetic state, whose order, uneven filling of the orbitals or slight distortion can give a site a gradient or an asymmetry that the structure's symmetry forbids. Where it makes a site's atoms differ, the largest is given. An NQR line leaves out the hyperfine field of that order, which would split it.", "Our tests had no ²H, and no ¹⁴N in a molecule. Where water or a CH₃, NH₃ or NH₄ group turns, a measured coupling is an average, and can be far smaller.", "The remaining notes are on the crystal's structure and ground state.", "Without a U, the gap in r²SCAN+rVV10 of a compound with moments on an open d shell can be several times too narrow.", "r²SCAN+rVV10 can choose the wrong magnetic order, or give one to a crystal that really has none."], "caution": "Some of these results are doubtful; see the notes after them.", "values": {"sites": {"Ag": {"Vzz_1e21_V_per_m2": -18.6, "asymmetry": 0.62}, "Cu": {"Vzz_1e21_V_per_m2": -11.5, "asymmetry": 0.35, "Vzz_axis": "at 89° to its shortest bond (to O)", "isotope": "63Cu", "quadrupole_coupling_size_MHz": 61.3, "highest_NQR_line_MHz": 31.2}, "C1": {"Vzz_1e21_V_per_m2": 4.61, "asymmetry": 0.51}, "C2": {"Vzz_1e21_V_per_m2": -3.66, "asymmetry": 0.0}, "C3": {"Vzz_1e21_V_per_m2": 1.83, "asymmetry": 0.74}, "C4": {"Vzz_1e21_V_per_m2": 4.62, "asymmetry": 0.49}, "C5": {"Vzz_1e21_V_per_m2": 1.81, "asymmetry": 0.75}, "C6": {"Vzz_1e21_V_per_m2": -3.78, "asymmetry": 0.03}, "C7": {"Vzz_1e21_V_per_m2": 1.15, "asymmetry": 0.9}, "C8": {"Vzz_1e21_V_per_m2": 4.59, "asymmetry": 0.49}, "C9": {"Vzz_1e21_V_per_m2": 1.06, "asymmetry": 0.79}, "C10": {"Vzz_1e21_V_per_m2": 4.72, "asymmetry": 0.5}, "C11": {"Vzz_1e21_V_per_m2": 1.05, "asymmetry": 0.51}, "C12": {"Vzz_1e21_V_per_m2": 1.14, "asymmetry": 0.67}, "O1": {"Vzz_1e21_V_per_m2": -11.4, "asymmetry": 0.68, "isotope": "17O", "quadrupole_coupling_size_MHz": 7.03, "highest_NQR_line_MHz": 1.96}, "O2": {"Vzz_1e21_V_per_m2": -12.1, "asymmetry": 0.56, "isotope": "17O", "quadrupole_coupling_size_MHz": 7.5, "highest_NQR_line_MHz": 2.13}, "O3": {"Vzz_1e21_V_per_m2": 22.2, "asymmetry": 0.55, "isotope": "17O", "quadrupole_coupling_size_MHz": 13.7, "highest_NQR_line_MHz": 3.91}, "O4": {"Vzz_1e21_V_per_m2": -12.3, "asymmetry": 0.54, "isotope": "17O", "quadrupole_coupling_size_MHz": 7.63, "highest_NQR_line_MHz": 2.18}, "O5": {"Vzz_1e21_V_per_m2": -11.8, "asymmetry": 0.61, "isotope": "17O", "quadrupole_coupling_size_MHz": 7.33, "highest_NQR_line_MHz": 2.07}, "O6": {"Vzz_1e21_V_per_m2": 21.2, "asymmetry": 0.86, "isotope": "17O", "quadrupole_coupling_size_MHz": 13.1, "highest_NQR_line_MHz": 3.55}, "O7": {"Vzz_1e21_V_per_m2": -21.2, "asymmetry": 0.97, "isotope": "17O", "quadrupole_coupling_size_MHz": 13.2, "highest_NQR_line_MHz": 3.5}, "N1": {"Vzz_1e21_V_per_m2": -4.47, "asymmetry": 0.86, "isotope": "14N", "quadrupole_coupling_size_MHz": 2.21, "highest_NQR_line_MHz": 2.13}, "N2": {"Vzz_1e21_V_per_m2": -4.42, "asymmetry": 0.84, "isotope": "14N", "quadrupole_coupling_size_MHz": 2.19, "highest_NQR_line_MHz": 2.1}, "N3": {"Vzz_1e21_V_per_m2": 0.69, "asymmetry": 0.24, "isotope": "14N", "quadrupole_coupling_size_MHz": 0.341, "highest_NQR_line_MHz": 0.276}, "H1": {"Vzz_1e21_V_per_m2": 2.72, "asymmetry": 0.04, "isotope": "2H", "quadrupole_coupling_size_MHz": 0.188, "highest_NQR_line_MHz": 0.143}, "H2": {"Vzz_1e21_V_per_m2": 2.8, "asymmetry": 0.04, "isotope": "2H", "quadrupole_coupling_size_MHz": 0.194, "highest_NQR_line_MHz": 0.147}, "H3": {"Vzz_1e21_V_per_m2": 2.77, "asymmetry": 0.03, "isotope": "2H", "quadrupole_coupling_size_MHz": 0.191, "highest_NQR_line_MHz": 0.145}, "H4": {"Vzz_1e21_V_per_m2": 2.7, "asymmetry": 0.03, "isotope": "2H", "quadrupole_coupling_size_MHz": 0.187, "highest_NQR_line_MHz": 0.141}, "H5": {"Vzz_1e21_V_per_m2": 2.69, "asymmetry": 0.04, "isotope": "2H", "quadrupole_coupling_size_MHz": 0.186, "highest_NQR_line_MHz": 0.141}, "H6": {"Vzz_1e21_V_per_m2": 2.74, "asymmetry": 0.04, "isotope": "2H", "quadrupole_coupling_size_MHz": 0.19, "highest_NQR_line_MHz": 0.144}, "H7": {"Vzz_1e21_V_per_m2": 2.69, "asymmetry": 0.04, "isotope": "2H", "quadrupole_coupling_size_MHz": 0.186, "highest_NQR_line_MHz": 0.141}, "H8": {"Vzz_1e21_V_per_m2": 2.75, "asymmetry": 0.03, "isotope": "2H", "quadrupole_coupling_size_MHz": 0.19, "highest_NQR_line_MHz": 0.144}, "H9": {"Vzz_1e21_V_per_m2": 2.75, "asymmetry": 0.04, "isotope": "2H", "quadrupole_coupling_size_MHz": 0.19, "highest_NQR_line_MHz": 0.144}, "H10": {"Vzz_1e21_V_per_m2": 2.85, "asymmetry": 0.03, "isotope": "2H", "quadrupole_coupling_size_MHz": 0.197, "highest_NQR_line_MHz": 0.149}, "H11": {"Vzz_1e21_V_per_m2": 2.71, "asymmetry": 0.04, "isotope": "2H", "quadrupole_coupling_size_MHz": 0.187, "highest_NQR_line_MHz": 0.142}, "H12": {"Vzz_1e21_V_per_m2": 2.74, "asymmetry": 0.04, "isotope": "2H", "quadrupole_coupling_size_MHz": 0.189, "highest_NQR_line_MHz": 0.144}}}, "structure": {"cell": {"a": 7.651, "b": 8.145, "c": 13.369, "alpha": 90.1, "beta": 99.33, "gamma": 116.65}, "sites": [["Ag", "2i", 0.0831, 0.0984, 0.3184], ["Cu", "2i", 0.1, 0.5553, 0.8338], ["C", "2i", 0.0734, 0.6703, 0.354], ["C", "2i", 0.0814, 0.879, 0.1161], ["C", "2i", 0.0849, 0.7794, 0.0314], ["C", "2i", 0.0911, 0.3051, 0.0447], ["C", "2i", 0.1186, 0.3556, 0.6323], ["C", "2i", 0.1354, 0.29, 0.5391], ["C", "2i", 0.2507, 0.7753, 0.4354], ["C", "2i", 0.2641, 0.7651, 0.0293], ["C", "2i", 0.2724, 0.2907, 0.0287], ["C", "2i", 0.2943, 0.4369, 0.7091], ["C", "2i", 0.432, 0.8536, 0.1173], ["C", "2i", 0.4862, 0.4599, 0.6837], ["O", "2i", 0.1022, 0.6063, 0.276], ["O", "2i", 0.1041, 0.3977, 0.1232], ["O", "2i", 0.1763, 0.8027, 0.7464], ["O", "2i", 0.2874, 0.6817, 0.9576], ["O", "2i", 0.2948, 0.4896, 0.7976], ["O", "2i", 0.2984, 0.0191, 0.647], ["O", "2i", 0.4366, 0.8391, 0.6838], ["N", "2i", 0.0845, 0.9649, 0.1861], ["N", "2i", 0.151, 0.2371, 0.4621], ["N", "2i", 0.3074, 0.8873, 0.6914], ["H", "2i", 0.2348, 0.8777, 0.4805], ["H", "2i", 0.235, 0.1521, -0.0013], ["H", "2i", 0.2705, 0.6783, 0.4872], ["H", "2i", 0.3377, 0.3841, 0.9714], ["H", "2i", 0.3837, 0.8423, 0.4017], ["H", "2i", 0.3814, 0.33, 0.0987], ["H", "2i", 0.3805, 0.8056, 0.1884], ["H", "2i", 0.3978, 0.4931, 0.2489], ["H", "2i", 0.4703, 0.3317, 0.649], ["H", "2i", 0.4473, 0.1782, 0.8911], ["H", "2i", 0.4859, 1.0032, 0.1222], ["H", "2i", 0.4706, 0.4368, 0.3718]], "relaxed_in": "r²SCAN+rVV10", "starting_structure": "a measured one from the Crystallography Open Database"}, "ground_state": {"method": "r²SCAN+rVV10", "program": "dft", "energy_above_hull_meV_per_atom": 371, "magnetic_order": "ferromagnetic", "kind_of_order_is_decided_in_this_method": false}, "notes_on_the_results": {"notes": ["By Löwdin's projections, Cu's d orbitals hold 9.29 electrons, and dxy + dx²−y² − (dxz + dyz)/2 − dz² is −0.57, with z along the axis of Vzz. These counts move charge from anions to cations, so they compare only between sites with like neighbours, and to about 0.03 electron. A positive imbalance makes Vzz more positive, but uneven p orbitals, which aren't counted, often outweigh it.", "Where the asymmetry is near 1, Vzz's sign and axis say little.", "The remaining notes are on the crystal's structure and ground state.", "Its volume ends 5% smaller than in the measured structure from which it began. The calculation leaves out thermal and zero-point expansion.", "The magnetic order is undecided, since the lowest states are too close to rank with confidence."]}, "run_times": {"this_property": ["r²SCAN+rVV10 single point with electric field gradients (72 atoms, 60 k-points, spin-polarised): 2.6 min on 16 vCPUs (AMD EPYC).", "r²SCAN+rVV10 single point (72 atoms, 60 k-points, spin-polarised): 3.2 min on 16 vCPUs (AMD EPYC).", "Together these used 94 vCPU-minutes."]}}